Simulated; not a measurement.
{"formula": "Cu2CdSnTe4", "space_group": "I-42m", "property": "electronic permittivity and Born charges", "method": {"name": "HSE06 perturbation theory, with the ions held, on the structure from r²SCAN+rVV10", "program": "dft", "known_error": "In our tests of HSE06 on 19 crystals without moments, the electronic permittivity was typically 2% from the measured one, and at worst 35% too low."}, "notes": ["The structure's stability wasn't tested in HSE06.", "The remaining notes are on the crystal's structure and ground state.", "r²SCAN+rVV10 puts Cu's and Ag's filled d levels too high, so such a compound's gap is typically 0.6 to 1.1 eV too narrow, and can close.", "With spin–orbit coupling a gap in r²SCAN+rVV10 is usually too narrow, so it needn't be nearer the real one than the gap without."], "caution": "Some of these results are doubtful; see the notes after them.", "values": {"electronic_permittivity": null, "refractive_index": null, "principal_refractive_indices": null, "birefringence": null, "reflectance_below_the_gap": null, "electronic_polarisability_Å3_per_formula_unit": null, "electronic_permittivity_tensor": null, "born_charges_e": null}, "structure": {"cell": {"a": 6.218, "c": 12.3}, "sites": [["Cu", "4d", 0, 0.5, 0.25], ["Cd", "2a", 0, 0, 0], ["Sn", "2b", 0, 0, 0.5], ["Te", "8i", 0.2479, 0.2479, 0.358]], "relaxed_in": "r²SCAN+rVV10", "starting_structure": "a calculated one from the Materials Project"}, "ground_state": {"method": "r²SCAN+rVV10", "program": "dft", "energy_above_hull_meV_per_atom": 12, "magnetic_order": "none"}, "notes_on_the_results": {"notes": ["The numbers that follow are only as calculated, and are too unsure to count as results. The response to a field didn't converge with the k-points of our usual mesh, and no finer one was run.", "Electronic permittivity ε∞, with the ions held: 9.01 in the plane of a and b and 9.87 along c, with a mean of 9.30. Well below the gap and above the vibrations, the mean gives a refractive index of 3.049, and the birefringence is 0.140, with the higher index for a field along c.", "Born charges in e, as means over directions: Cu +0.86, Cd +2.37, Sn +2.59, Te −1.67 (principal values −2.41, −1.43 and −1.18).", "Where the gap without exact exchange is narrow or closed, as it is here, HSE06's electronic permittivity can be far off.", "Spin–orbit coupling closes the gap in r²SCAN+rVV10, so these values, which leave it out, may be far off."]}, "run_times": {"this_property": ["HSE06 single point (8 atoms, 32 k-points): 41 s on 16 vCPUs (AMD EPYC).", "HSE06 DFPT permittivity and Born charges with their ground state (8 atoms, 32 k-points): 12 min on 16 vCPUs (Intel Xeon).", "Together these used 3.4 vCPU-hours."]}}